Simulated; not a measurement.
{"formula": "Pt2Cu3", "space_group": "R-3m", "property": "relaxed structure and formation energy", "method": {"name": "r²SCAN", "program": "dft", "known_error": "On alloys and other crystals with few anions or none in our tests, it missed measured formation enthalpies by 0.05 eV per atom and volumes by 1.5% on average. Its competing phases and elements may have used one too. Put on one zero, their energies agreed within 0.13 meV per atom in nine of ten, but about one magnetic run in fifty ended in another state."}, "notes": ["A learned potential took the relaxation's first steps, and DFT finished it. No distortion of lower symmetry was looked for, except any that an order of spins or orbitals brings, so the crystal may be unstable against one.", "The values with spin–orbit coupling rest on a further run, with no atom moved. All the others leave it out.", "The hull is built from a list of measured and predicted phases of these elements, in the same method. Most of those were relaxed by a learned potential and then loosely by DFT, which in a few left the potential's cell as it was.", "In our tests the cohesive energies of 22 transition metals missed by 0.4 eV per atom on average, and a compound carries its elements' errors in proportion.", "The states at the Fermi level are averaged over about 0.1 eV.", "A label such as Cu1 counts that element's sites, in the structure's order.", "The formation energy is relative to fcc Pt and fcc Cu."], "caution": "Some of these results are doubtful; see the notes after them.", "values": {"formation_energy_eV_per_atom": -0.14, "energy_above_hull_meV_per_atom": 33, "cohesive_energy_eV_per_atom": 4.75, "band_gap_eV": 0.0, "states_at_fermi_level_per_eV_per_atom": 0.36, "unenhanced_sommerfeld_coefficient_mJ_per_K2_per_mol_of_atoms": 0.86, "density_g_per_cm3": 14.55, "volume_Å3_per_atom": 13.26, "magnetic_order": "none", "formation_energy_with_spin_orbit_eV_per_atom": -0.133, "band_gap_with_spin_orbit_eV": 0.0, "states_at_fermi_level_with_spin_orbit_per_eV_per_atom": 0.37, "dimensions_of_bonding": 3, "is_polar": false, "nearest_neighbours_Å": {"Cu–Cu": 2.49, "Pt–Cu": 2.65}, "neighbours": {"Pt": "6 Cu (3 at 2.65 and 3 at 2.66 Å) and 6 Pt at 2.69 Å [cuboctahedron]", "Cu1": "6 Pt at 2.65 Å and 6 Cu at 2.69 Å [cuboctahedron]", "Cu2": "9 Cu (3 at 2.49 and 6 at 2.69 Å) and 3 Pt at 2.66 Å [cuboctahedron]"}, "lowest_mixture_of_other_formulas": [{"formula": "PtCu", "space_group": "R-3m", "share_of_atoms": 0.6, "formation_energy_eV_per_atom": -0.184, "structure_is_from": "the Materials Project"}, {"formula": "PtCu3", "space_group": "Pm-3m", "share_of_atoms": 0.4, "formation_energy_eV_per_atom": -0.158, "structure_is_from": "the Materials Project"}], "energy_above_that_mixture_meV_per_atom": 33}, "structure": {"cell": {"a": 2.694, "c": 31.649}, "sites": [["Pt", "6c", 0, 0, 0.4011], ["Cu", "3a", 0, 0, 0], ["Cu", "6c", 0, 0, 0.1973]], "relaxed_in": "r²SCAN", "before_relaxation": {"source": "a calculated one from the Alexandria database", "space_group": "R-3m", "cell": {"a": 2.724, "c": 31.934}, "sites": [["Pt", "6c", 0, 0, 0.4011], ["Cu", "3a", 0, 0, 0], ["Cu", "6c", 0, 0, 0.1978]]}}, "notes_on_the_results": {"notes": ["Learned potentials relaxed some other structures of this formula and put them higher, and DFT didn't calculate them, so one may still be lower. The nearest is in space group P4/mmm, and is estimated to lie about 20 meV per atom higher.", "The relaxed crystal is itself among the listed phases, one from Alexandria.", "No lower state came from starting with parallel spins."]}, "run_times": {"relaxation_and_ground_state": ["The learned potential PET-MAD, first guess at the structure, which DFT may not use (5 atoms): 13 s on 4 vCPUs (AMD EPYC).", "r²SCAN single point, 5 runs (5 atoms): from 6 s (675 k-points, light settings) to 11 s (1,568 k-points) on 4 vCPUs (AMD EPYC), summing to 44 s.", "r²SCAN relaxation (5 atoms, 675 k-points, 5 steps): 12 s on 4 vCPUs (AMD EPYC).", "r²SCAN single point with band energies (5 atoms, 675 k-points, bands at 315 k-points): 18 s on 4 vCPUs (AMD EPYC).", "r²SCAN single point with density of states (5 atoms, 289 k-points, 2,312-point k-mesh for the density of states): 11 s on 4 vCPUs (AMD EPYC).", "r²SCAN+SOC single point with density of states (5 atoms, 289 k-points, 2,312-point k-mesh for the density of states): 10 s on 16 vCPUs (AMD EPYC).", "Together these used 9.2 vCPU-minutes."]}}